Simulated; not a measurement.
{"formula": "Mg8IrPt2", "space_group": "C2/m", "property": "Bader charges", "method": {"name": "r²SCAN, with Bader's analysis of the density", "program": "our DFT code", "known_error": "In our tests on over 100 crystals, our DFT code's and VASP's mean charges of an element differed by 0.01 e in the median, and by about 0.3 e at most, in perchlorates, where our DFT code's match a calculation with all the electrons."}, "notes": ["A Bader charge is not an oxidation state: in a salt it's usually smaller, and in an alloy it also counts how the atoms share the space.", "Our own script averages the atoms' charges, and gives any maximum of the density on a bond between two like atoms of a non-metal or metalloid to those atoms.", "Electrons between the atoms, as in an electride, count as an atom's unless the density has a maximum there.", "The values leave out spin–orbit coupling."], "values": {"mean_charges_e": {"Mg": 1.51, "Ir": -4.62, "Pt": -3.73}, "mean_basin_volumes_Å3": {"Mg": 6.7, "Ir": 52.9, "Pt": 46.1}}, "structure": {"cell": {"a": 14.918, "b": 4.471, "c": 6.44, "beta": 112.45}, "sites": [["Mg", "4i", 0.1119, 0, 0.4355], ["Mg", "4i", 0.1634, 0, 0.9252], ["Mg", "4i", 0.3191, 0, 0.7507], ["Mg", "4i", 0.4776, 0, 0.2282], ["Ir", "2a", 0, 0, 0], ["Pt", "4i", 0.3152, 0, 0.3228]], "relaxed_in": "r²SCAN", "starting_structure": "a calculated one from the Alexandria database"}, "ground_state": {"method": "r²SCAN", "program": "our DFT code", "energy_above_hull_meV_per_atom": 29, "magnetic_order": "none"}, "run_times": {"this_property": ["Our DFT code, r²SCAN single point with Bader charges (11 atoms, 480 k-points): 14 s on 16 vCPUs (AMD EPYC)."]}}